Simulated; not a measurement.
{"formula": "Cu2In2Se3S", "space_group": "C2", "property": "phonon spectrum", "method": {"name": "harmonic phonons by finite displacements in r²SCAN", "program": "The DFT code for the forces and phonopy 4.13 for the dynamical matrices, with our own scripts for the force constants, their interpolation and the sums", "known_error": "In our tests of r²SCAN on insulators without moments, the highest optical frequency at Γ, without any longitudinal shift, was typically 1.3% from the measured one (91 crystals) and the entropy at 298 K 1.2% (62), with nine in ten within about 6 and 4%, but one soft polar mode was 30% too low. Those tests had phonopy's usual interpolation, and not this one, which hasn't been tested against measurement. It's least sure for the softest sound waves, which it can make too stiff or too soft, and so for the displacements, above all in layers, chains or molecules."}, "notes": ["The force constants are from frozen waves at 6 distinct wavevectors, on a superlattice that is at least 11 Å across.", "The sums over the modes are given whether or not the crystal survives to each temperature, and leave out anharmonicity and thermal expansion.", "Its gap is so narrow that its electrons were smeared as a metal's are.", "An instability between the calculated wavevectors could be missed, as could a weak one to a uniform strain.", "The Debye temperature is that of a Debye spectrum with the same mean frequency, and can lie far from the usual one, which rests on the sound waves.", "Wavevectors q are in the reciprocal axes of the conventional cell.", "The remaining notes are on the crystal's structure and ground state.", "r²SCAN puts Cu's and Ag's filled d levels too high, so such a compound's gap is typically 0.6 to 1.1 eV too narrow, and can close."], "caution": "Some of these results are doubtful; see the notes after them.", "values": {"has_imaginary_modes": false, "highest_frequency_cm-1": 302, "optical_frequencies_at_gamma_cm-1": [60, 61, 71, 73, 78, 83, 129, 136, 154, 168, 170, 174, 182, 193, 200, 206, 207, 209, 278, 290, 292], "frequencies_at_zone_boundary_cm-1": {"q = (1/2, 1/2, 1/2)": [44, 45, 47, 50, 52, 56, 75, 76, 120, 122, 131, 139, 170, 171, 175, 189, 195, 203, 207, 208, 211, 280, 290, 294], "q = (1, 0, 0)": [47, 50, 54, 56, 58, 59, 67, 69, 101, 106, 135, 146, 170, 173, 182, 189, 195, 206, 209, 209, 214, 279, 290, 300], "q = (1, 0, 1/2)": [49, 54, 58, 61, 62, 67, 80, 82, 105, 112, 129, 144, 172, 173, 174, 175, 192, 201, 204, 211, 221, 280, 293, 302], "q = (1/2, 1/2, 0)": [49, 52, 59, 62, 63, 65, 78, 81, 106, 114, 130, 139, 171, 173, 176, 183, 186, 201, 206, 216, 217, 280, 296, 298], "q = (0, 0, 1/2)": [50, 50, 58, 61, 63, 68, 80, 80, 109, 112, 132, 135, 171, 174, 176, 183, 184, 204, 205, 214, 219, 281, 293, 298]}, "dispersion_cm-1": {"(ζ, 0, 0)": {"ζ = 0": [0, 0, 0, 60, 61, 71, 73, 78, 83, 129, 136, 154, 168, 170, 174, 182, 193, 200, 206, 207, 209, 278, 290, 292], "ζ = 1/4*": [16, 16, 29, 60, 61, 70, 71, 76, 81, 130, 136, 151, 169, 170, 175, 183, 194, 201, 206, 207, 209, 278, 290, 294], "ζ = 1/2*": [31, 31, 55, 58, 60, 66, 69, 70, 77, 133, 133, 146, 170, 171, 178, 186, 195, 204, 206, 208, 210, 278, 290, 296], "ζ = 3/4*": [42, 44, 55, 58, 61, 63, 67, 72, 83, 121, 135, 146, 170, 172, 181, 188, 195, 206, 208, 209, 213, 279, 290, 299], "ζ = 1": [47, 50, 54, 56, 58, 59, 67, 69, 101, 106, 135, 146, 170, 173, 182, 189, 195, 206, 209, 209, 214, 279, 290, 300]}, "(0, ζ, 0)": {"ζ = 0": [0, 0, 0, 60, 61, 71, 73, 78, 83, 129, 136, 154, 168, 170, 174, 182, 193, 200, 206, 207, 209, 278, 290, 292], "ζ = 1/4*": [32, 33, 54, 60, 61, 68, 73, 80, 83, 129, 133, 149, 169, 172, 174, 183, 187, 201, 205, 211, 213, 279, 293, 294], "ζ = 1/2*": [48, 53, 53, 56, 71, 74, 74, 78, 102, 122, 125, 141, 171, 174, 175, 183, 186, 201, 206, 215, 217, 280, 296, 296], "ζ = 3/4*": [50, 54, 56, 58, 63, 64, 70, 71, 109, 111, 131, 141, 171, 173, 178, 185, 192, 205, 207, 212, 216, 279, 293, 299], "ζ = 1": [47, 50, 54, 56, 58, 59, 67, 69, 101, 106, 135, 146, 170, 173, 182, 189, 195, 206, 209, 209, 214, 279, 290, 300]}, "(0, 0, ζ)": {"ζ = 0": [0, 0, 0, 60, 61, 71, 73, 78, 83, 129, 136, 154, 168, 170, 174, 182, 193, 200, 206, 207, 209, 278, 290, 292], "ζ = 1/8*": [16, 19, 33, 61, 63, 68, 74, 76, 83, 130, 135, 151, 169, 170, 175, 182, 192, 201, 207, 207, 210, 278, 290, 293], "ζ = 1/4*": [31, 36, 58, 60, 65, 69, 73, 75, 84, 130, 133, 145, 170, 171, 177, 181, 189, 202, 206, 211, 213, 279, 292, 296], "ζ = 3/8*": [42, 49, 57, 60, 65, 71, 77, 83, 91, 124, 132, 138, 171, 173, 177, 182, 186, 203, 206, 213, 217, 281, 293, 298], "ζ = 1/2": [50, 50, 58, 61, 63, 68, 80, 80, 109, 112, 132, 135, 171, 174, 176, 183, 184, 204, 205, 214, 219, 281, 293, 298]}}, "density_of_states": {"bin_width_cm-1": 20, "percent_of_modes": [0, 2, 15, 16, 2, 3, 10, 2, 13, 8, 17, 0, 0, 3, 9, 0]}, "mean_frequency_cm-1": 149, "mean_frequency_by_element_cm-1": {"Cu": 112, "In": 122, "Se": 154, "S": 260}, "debye_temperature_of_the_mean_frequency_K": 285, "widest_gap_cm-1": 57, "branch_groups": [{"branches": 12, "range_cm-1": [0, 154], "kinetic_energy_percent": {"Cu": 40, "In": 34, "Se": 23}}, {"branches": 9, "range_cm-1": [168, 221], "kinetic_energy_percent": {"Se": 68, "In": 19, "Cu": 12}}, {"branches": 1, "range_cm-1": [278, 281], "kinetic_energy_percent": {"S": 84, "Cu": 13}}, {"branches": 2, "range_cm-1": [290, 302], "kinetic_energy_percent": {"S": 86, "In": 11}}], "zero_point_energy_meV_per_atom": 27.7, "vibrational_free_energy_meV_per_atom": {"50 K": 27, "100 K": 21, "200 K": -2, "298 K": -36, "600 K": -185, "1000 K": -441}, "vibrational_entropy_J_per_K_mol_atoms": {"50 K": 5.9, "100 K": 15.0, "200 K": 28.9, "298 K": 38.1, "600 K": 55.0, "1000 K": 67.6}, "isochoric_heat_capacity_J_per_K_mol_atoms": {"50 K": 9.4, "100 K": 17.0, "200 K": 22.3, "298 K": 23.7, "600 K": 24.6, "1000 K": 24.8}, "isochoric_specific_heat_at_298_K_J_per_g_K": 0.302, "mean_on_site_force_constant_N_per_m": {"Cu": 57, "In": 135, "Se": 128, "S": 138}, "rms_displacement_along_one_axis_at_298_K_Å": {"Cu": 0.136, "In": 0.11, "Se": 0.104, "S": 0.104}, "rms_displacement_along_one_axis_at_0_K_Å": {"Cu": 0.055, "In": 0.042, "Se": 0.043, "S": 0.051}, "rms_displacement_by_axis_at_298_K_Å": {"Cu": {"a": 0.137, "b": 0.137, "c": 0.139}, "In": {"a": 0.11, "b": 0.111, "c": 0.11}, "Se": {"a": 0.106, "b": 0.104, "c": 0.103}, "S": {"a": 0.104, "b": 0.103, "c": 0.105}}}, "structure": {"cell": {"a": 12.877, "b": 5.727, "c": 5.735, "beta": 116.41}, "sites": [["Cu", "4c", 0.1179, 0, 0.8516], ["In", "4c", 0.1237, 0.4809, 0.3778], ["Se", "2a", 0, 0.7673, 0], ["Se", "4c", 0.2502, 0.2363, 0.2174], ["S", "2b", 0, 0.215, 0.5]], "relaxed_in": "r²SCAN", "starting_structure": "a calculated one, made by putting other elements into a structure from the Materials Project or the Crystallography Open Database and relaxing it with the learned potential PET-OMat"}, "ground_state": {"method": "r²SCAN", "program": "dft", "energy_above_hull_meV_per_atom": 2, "magnetic_order": "none"}, "notes_on_the_results": {"notes": ["For the interpolation, each force constant is shared among its pair's periodic images, with weights that fall as the seventh power of their distance, and the shares are then adjusted to meet Born and Huang's conditions of rotational invariance and zero stress. That leaves the modes at the superlattice's own wavevectors as they were calculated.", "The band gap in r²SCAN is too small for Born charges, so the LO–TO splitting is left out near Γ, and the top of each band of modes may be too low. So may the highest frequency, and any gap between the bands may be too wide or not be real.", "The zone's boundary is listed only where a wave doubles the cell. The softest mode there has 48% of its kinetic energy on In, 37% on Se and 14% on Cu.", "The dispersion's lines are in the reciprocal axes of the conventional cell, and run from Γ up to the wave that doubles the primitive cell. A point with * is interpolated, which is least sure for the lowest branches, and can make a real mode imaginary, or an imaginary one real. Without the LO–TO splitting, its longitudinal modes may be too low at ζ = 0, and any interpolated point is less sure."]}, "run_times": {"this_property": ["r²SCAN single point, 114 runs: from 38 s (8 atoms, 480 k-points) to 2.9 min (16 atoms, 240 k-points) on 16 vCPUs, summing to 3.5 h.", "phonopy, phonon spectrum and thermal properties from given force constants (8 atoms): 1 s on 4 vCPUs (Intel Xeon).", "phonopy, phonon spectrum and thermal properties from given force constants (8 atoms): 3 s on 1 vCPU (Intel Xeon).", "phonopy, phonon density of states from given force constants (8 atoms): 1 s on 1 vCPU (Intel Xeon).", "phonopy, phonon dispersion from given force constants (8 atoms): 1 s on 1 vCPU (Intel Xeon).", "Together these used 55 vCPU-hours."]}}